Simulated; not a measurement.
{"material": "amorphous Si₆₂Na₂₀Li₁₈ oxide", "nominal_atomic_percent": {"Li": 7.41, "Na": 8.23, "O": 58.85, "Si": 25.51}, "how_its_cells_were_made": "The learned potential PET-MAD-S 1.6 cooled 6 melts of about 102 atoms (starting temperature 3700 to 4500 K) at 100 to 120 K/ps, with its pressure corrected to DFT's, to 45% of their starting temperature, and then to 300 K in a few ps. VASP, in r²SCAN+rVV10 without spin, then relaxed each glass's atoms and volume at 0 K. Springs kept the hot anions from pairing. So fast a quench leaves more disorder than a real glass has, and the composition may really crystallise or unmix.", "cells": 6, "density": {"method": "The volume that VASP's r²SCAN+rVV10 gave after the learned potential's quench.", "known_error": "It was 4% from the measured density (root mean square) in 45 oxide glasses and dense films.", "g_per_cm3": 2.31}, "thermal_conductivity": {"method": "Calculated by the harmonic theory of Allen and Feldman, in r²SCAN+rVV10 without spin, by our plane-wave PAW DFT code. That relaxed each cell's atoms again at its volume, to 0.003 eV/Å, and found its force constants by perturbation theory, at 500 eV and Γ. They were interpolated to 4×4×4 wavevectors, with the long-ranged forces of the Born charges. A mode's diffusivity sums its couplings to the others by the heat flux, and we gave that sum's delta function a Gaussian's standard deviation of 1.3 meV, which is four spacings of the lower half of the modes. The modes have Bose–Einstein statistics, and the structure is frozen at every temperature. Anharmonicity, the long free paths of sound waves, any electrons' heat and a film's interfaces are left out.", "known_error": "It usually reads low, and it failed its check on films. For about 55 bulk oxide glasses at room temperature, it gave a median 0.8 of the measured value, and 0.65 to 1.1 for eight in ten. About a quarter of those were measured as diffusivities, which we multiplied by our own heat capacities. For 19 oxide and nitride films the median was 0.8 too, but that range was 0.5 to 1.6, and it predicted the changes between one laboratory's films no better than assuming none. In–Zn and In–Ga–Zn oxides read 0.45 to 0.75, and no oxide of Hf or Zr could be checked. Other temperatures are nearly unchecked, and the cold values can be much lower still, as Si₃N₄'s was at 100 K.", "numerical_tests": "In tests on three to fourteen oxide cells each, other k-points, a higher cutoff or HSE06 moved the value at 300 K by under 2%. Twice the atoms moved Al₂O₃'s by 2%, and SiO₂'s by −1 ± 8%. VASP's force constants, with our own sum, agreed within 3% in two cells.", "at_300_k_w_per_m_k": 0.855, "its_standard_error_over_the_cells": 0.02, "by_cell_at_300_k_w_per_m_k": {"1": 0.757, "2": 0.868, "3": 0.909, "4": 0.865, "5": 0.86, "6": 0.874}, "thermal_diffusivity_at_300_k_mm2_per_s": 0.438, "by_temperature_w_per_m_k": {"100 K": 0.436, "150 K": 0.601, "200 K": 0.714, "250 K": 0.795, "300 K": 0.855, "400 K": 0.937, "500 K": 0.989, "600 K": 1.02}}, "minimum_thermal_conductivity": {"method": "Cahill and Pohl's formula, for comparison, with the speeds of sound from Voigt's averages of VASP's r²SCAN+rVV10 elastic constants. For those a learned potential proposed how the ions follow a strain.", "known_error": "For about 75 oxides and nitrides, the value at 300 K was a median 1.0 times the measured one, and 0.7 to 1.6 for eight in ten. Such cells' Young's moduli average about a fifth under the measured ones, so the speeds are probably a tenth low.", "longitudinal_and_transverse_speeds_km_per_s": [5.33, 3.16], "at_300_k_w_per_m_k": 1.0, "at_high_temperature_w_per_m_k": 1.1}, "thermodynamics": {"method": "Our harmonic sums over the same r²SCAN+rVV10 modes of our DFT code, at constant volume.", "known_error": "They weren't checked against measurements. They leave out anharmonicity, expansion, the glass transition and the configurational entropy.", "heat_capacity_j_per_g_k": {"100 K": 0.33, "150 K": 0.503, "200 K": 0.641, "250 K": 0.753, "300 K": 0.844, "400 K": 0.979, "500 K": 1.07, "600 K": 1.13}, "vibrational_entropy_at_300_k_j_per_k_and_mole_of_atoms": 16.2, "zero_point_energy_mev_per_atom": 93.4}, "vibrations": {"method": "Our sums over the same harmonic r²SCAN+rVV10 modes and Allen–Feldman diffusivities of our DFT code, with the cells pooled. A participation ratio is 1 where all atoms share a mode's energy equally.", "known_error": "They weren't checked against measurements. In four cells of various glasses, VASP's wavenumbers agreed within about 5 cm⁻¹ (root mean square). So small a cell describes the lowest band poorly, and overstates a localised mode's participation ratio.", "columns": ["per cent of the modes", "their mean diffusivity in mm²/s", "per cent of the conductivity at 300 K", "their mean participation ratio at Γ", "per cent of the infrared intensity at Γ, by the Born charges of every cell"], "by_wavenumber_per_cm": {"0 to 100": [7.3, 0.742, 19.1, 0.34, 0.4], "100 to 200": [14.3, 0.572, 28.0, 0.36, 1.6], "200 to 300": [13.7, 0.459, 19.9, 0.4, 2.6], "300 to 400": [13.1, 0.385, 14.3, 0.43, 4.8], "400 to 500": [12.3, 0.32, 9.7, 0.45, 12.4], "500 to 600": [6.1, 0.226, 2.9, 0.3, 4.2], "600 to 700": [4.8, 0.245, 2.0, 0.31, 3.7], "700 to 800": [6.1, 0.222, 1.8, 0.26, 5.4], "800 to 900": [2.9, 0.106, 0.3, 0.18, 3.0], "900 to 1000": [4.1, 0.095, 0.3, 0.11, 19.7], "1000 to 1100": [8.9, 0.193, 1.0, 0.22, 27.9], "1100 to 1200": [5.7, 0.263, 0.7, 0.19, 13.0], "1200 to 1300": [0.7, 0.212, 0.1, 0.04, 1.4]}}, "dielectric_response": {"method": "Perturbation theory in r²SCAN+rVV10 by our DFT code, on a shifted 2×2×2 mesh, with the ions' part from the harmonic modes at Γ. One soft mode can dominate that part in a cell, so these are medians over every cell.", "known_error": "These weren't themselves checked against measurements. In 356 oxide cells both constants were a median 2% above those of a method in VASP, whose static constant erred by about 25% against measured oxides. That one was 1.6 to 1.8 times too high for five of nine films with much La or Zr, and only 0.4 to 0.6 of the four highest measured constants, those of Nb₂O₅, SrTa₂O₆, LaLuO₃ and a bismuth borate.", "electronic_dielectric_constant": 2.26, "static_dielectric_constant": 5.41, "mean_born_charges_e": {"Li": 1.02, "Na": 1.08, "O": -1.61, "Si": 3.07}}, "run_times": ["r²SCAN+rVV10 relaxation, perturbation theory with a field and Allen–Feldman sums in our DFT code, 6 runs (102 atoms): 408 to 536 s each on 16 vCPUs (AMD EPYC)."]}